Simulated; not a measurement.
{"formula": "Rb2NaEuCl6", "space_group": "Fm-3m", "property": "band gap", "method": {"name": "HSE06, without phonons or spin–orbit coupling", "program": "dft", "known_error": "We have no test on trivalent europium, whose empty 4f level may set the gap, and in our tests on three chalcogenides of divalent europium, whose gaps start from 4f levels, HSE06 was 1 to 1.5 eV narrower than the measured gap."}, "notes": ["The least direct gap is taken within one spin.", "HSE06 with spin–orbit coupling isn't set up here for magnets.", "Spin–orbit coupling, which is left out, splits a partly filled f shell, and may change this gap markedly.", "The remaining notes are on the crystal's structure and ground state.", "r²SCAN puts Eu's filled 4f levels too high, which narrows the gap of a compound of divalent Eu or closes it, and its volume can be 5% too small. It also binds trivalent Eu too weakly, by about 0.6 eV for each Eu atom beyond its usual error, in our test against measurement.", "r²SCAN+rVV10 can choose the wrong magnetic order, or give one to a crystal that really has none."], "caution": "The crystal's structure or ground state is in some doubt; see the notes after the results.", "structure": {"cell": {"a": 10.631}, "sites": [["Rb", "8c", 0.25, 0.25, 0.25], ["Na", "4a", 0, 0, 0], ["Eu", "4b", 0.5, 0.5, 0.5], ["Cl", "24e", 0.2503, 0, 0]], "relaxed_in": "r²SCAN+rVV10", "starting_structure": "a calculated one from the Materials Project"}, "values": {"band_gap_eV": 2.57, "gap_type": "indirect", "valence_top_at": "Γ", "conduction_bottom_at": "L", "least_direct_gap_eV": 2.64, "least_direct_gap_at": "X", "band_gap_with_spin_orbit_eV": null}, "ground_state": {"method": "r²SCAN+rVV10", "program": "dft", "energy_above_hull_meV_per_atom": 40, "band_gap_eV": 0.44, "magnetic_order": "ferromagnetic", "kind_of_order_is_decided_in_this_method": false}, "notes_on_the_results": {"notes": ["Both edges belong to the majority spin.", "The remaining notes are on the crystal's structure and ground state.", "Its Eu has a moment of about 6 μB, which marks it as trivalent, or nearly so. The real trivalent ion has no moment in its ground state, since its orbital moment, which is left out here, cancels its spin. r²SCAN+rVV10 also puts its one empty majority-spin 4f level at or just above the Fermi level, which closes any real gap or makes it far too narrow.", "The magnetic order is undecided, since the lowest states are too close to rank with confidence. The spins lie 7.5 Å or more apart and hardly couple, so they would be paramagnetic at all but the lowest temperatures.", "A distortion to a lower symmetry strains the crystal by up to 1.2% and shifts atoms by up to 0.04 Å, which is averaged out in the structure that is given."]}, "run_times": {"this_property": ["HSE06 single point with band energies (10 atoms, 3×3×3 k-mesh, bands at 3 k-points, spin-polarised): 33 s on 16 vCPUs (Intel Xeon)."]}}